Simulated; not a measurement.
{"title": "Diffusion of Pd through NbC, by C vacancies", "series": ["Guests in NbC, on the C site", "Pd in conducting carbides, on a non-metal's site"], "method": "Plane-wave PAW DFT in our DFT code, in a neutral periodic cell of the ideal crystal, of fixed size, at 0 K, with no zero-point energy or spin–orbit coupling. The learned potential PET-OMat-S 1.0 proposed starting structures, and gives none of the values. r²SCAN relaxed them with quicker settings: a 2×2×2 k-mesh, a smearing of 0.2 eV, coarser grids, larger cores for a host's late metals, and plane waves that fade out around 390 eV. r²SCAN's energies are single points at those structures, on a 5×5×5 mesh (interpolated from a coarser one) with that cutoff at 390 eV and a search for lower electronic and magnetic states, and are extrapolated from a smearing of 0.1 eV to none. PBEsol, RPBE and optB86b-vdW gave single points on the coarse mesh, with spin only where r²SCAN has moments and with those structures stretched to each one's own lattice, and take r²SCAN's correction for the mesh.", "search": "The potential found 7 forms and tried 47 paths between them. r²SCAN then made 7 relaxations, screened the saddles that could matter by single points, and made 2 climbing-image elastic bands, from bent starts. No saddle's vibrations were calculated. The search allows one vacancy, within 5.8 Å of the guest, and at most one host atom on a wrong site, so it leaves out clusters of vacancies. This is diffusion through the perfect lattice, while in a real film grain boundaries are often much faster.", "definitions": "The migration barrier is the highest saddle of the lowest path found on which the guest can travel without end, over the defect's lowest form. The pair has to travel as a whole, so the vacancy must also get round the guest, or leave it and come back. A binding energy is positive where the two attract. The activation energies are the highest saddle over the lone guest on its site, with and without the cost of making the vacancy, and hold at low temperature while few guests are paired. But where a vacancy costs less than the binding energy, most guests on these sites are paired in equilibrium, so the one with equilibrium vacancies counts from the pair, and equals the migration barrier. Clusters aren't allowed for. A guest that prefers another sort of site has to pay that difference too. A removed host atom goes to a reservoir at either of two limits. Each is where the host meets that pure element (body-centred cubic Nb; diamond) or, if that comes first, where the other element's vacancies cost nothing. Each method has its own limits, which are named as in r²SCAN. These are outer bounds, which ignore antisites, the host's other compounds and any that the guest would form. A relaxation volume is by how much the defect would swell a free crystal, and directions are on the conventional cell's three axes.", "known_errors": "Against measurements, the main method's activation energies with equilibrium vacancies, taken at a pure element's chemical potential or midway between the two and not at these records' narrower limits, were 51% off on average (2.25 eV, and at worst 101% too high, for Mo in MoSi₂) for 10 cases in TiC, ZrC, NbC, NiAl, MoSi₂, TiSi₂, CoSi₂ and TiN, and 9 were too high. That misses our mark for the values. The other functionals erred alike. The cell's size and the search's limits explain a part. The rest, which wasn't tested, is probably that real samples are off stoichiometry, and diffuse by clusters of defects or along boundaries. So diffusion in a real film may be many decades faster. The barrier wasn't checked apart from the other terms. In tests, a final mesh 1.6 times as dense moved 9 barriers by 0.01 eV on average (0.4% of their size, and 0.03 eV at most), and 21 vacancies' formation energies by 0.03 eV on average (1.4% of their size, and 0.13 eV at most). Cells of twice the size moved 14 barriers by 0.09 eV on average (3.0% of their size, and 0.39 eV at most), and 12 vacancies' formation energies by 0.07 eV on average (2.3% of their size, and 0.29 eV at most). VASP in our DFT code's place moved 7 barriers by 0.01 eV on average (0.3% of their size, and 0.02 eV at most), and 4 vacancies' formation energies by 0.01 eV on average (0.3% of their size, and 0.02 eV at most). The search can miss a lower path or form. Of 53 routes that a test searched again, twice as hard and with other potentials, 4 ended with a saddle or a resting form over 0.1 eV lower, and 2 with one that much higher, by up to 23% of the barrier. Binding energies are less sure in proportion. The denser mesh moved 7 of them by 0.03 eV on average (9% of their size, and 0.06 eV at most), and the larger cells moved 10 by 0.04 eV (10%, and 0.14 eV at most).", "host": {"name": "NbC", "structure": "rock salt", "space_group": "Fm-3m (225)", "r²SCAN lattice constants, Å": [4.482, 4.482, 4.482], "r²SCAN bulk modulus, GPa": 311, "supercell": "128 sites, at least 12.68 Å from their images", "formation energy, eV per atom": {"r²SCAN": -0.69, "PBEsol": -0.63, "RPBE": -0.61, "optB86b-vdW": -0.65}, "r²SCAN mean Bader charges, e": {"Nb": 1.85, "C": -1.85}}, "values": {"migration barrier, eV": {"r²SCAN": 3.07, "PBEsol": 3.0, "RPBE": 2.82, "optB86b-vdW": 3.02}, "binding energy of the lowest pair, eV": {"r²SCAN": -0.02, "PBEsol": 0.0, "RPBE": 0.01, "optB86b-vdW": 0.0}, "activation energy at a fixed concentration of vacancies, eV": {"r²SCAN": 3.08, "PBEsol": 3.0, "RPBE": 2.8, "optB86b-vdW": 3.02}, "r²SCAN binding energy of a pair 5.49 Å apart, eV": -0.02, "the path's highest hop that moves the guest": {"in which": "the guest moves 3.0 Å", "its top over the lowest pair, eV": {"r²SCAN": 2.48, "PBEsol": 2.56, "RPBE": 2.35, "optB86b-vdW": 2.59}}, "directions": "That barrier is for travel in all three dimensions."}, "rates": {"about": "Each is log₁₀ of a rate in s⁻¹, as ν exp(−E/kT) with that functional's energy. ν is 10 THz, the frequency in a sine-shaped well of the limiting hop's r²SCAN height, length and mass. That leaves out the entropy and the number of equivalent hops, which can add two or more decades, and an error of 0.1 eV is 0.75 decades at 400 °C.", "one pair's passages over the highest saddle": {"100 °C": {"r²SCAN": -28.4, "PBEsol": -27.6, "RPBE": -25.0, "optB86b-vdW": -27.8}, "400 °C": {"r²SCAN": -10.0, "PBEsol": -9.5, "RPBE": -8.1, "optB86b-vdW": -9.6}, "800 °C": {"r²SCAN": -1.4, "PBEsol": -1.1, "RPBE": -0.2, "optB86b-vdW": -1.2}}}, "the lowest form, in r²SCAN": {"form": "The guest is on a site of C, 0.01 Å from its centre. Empty site: C (5.5 Å from the guest).", "guest's nearest atoms' distances, Å": {"Nb": [2.48, 2.48, 2.49, 2.49, 2.49, 2.49], "C": [3.17, 3.17, 3.17, 3.18, 3.18, 3.18, 3.18, 3.18, 3.19, 3.19, 3.19, 3.19]}, "guest's Bader charge, e": -1.02, "guest's Bader volume, Å³": 16.8, "guest's moment, μB": 0.0, "relaxation volume, Å³": 12.6, "atoms around the guest (x y z from it, Å)": "Nb -2.48 0.01 -0.01; Nb 0.01 -2.48 -0.01; Nb 0.04 0.04 2.49; Nb 0.02 0.02 -2.49; Nb 0.00 2.49 0.00; Nb 2.49 0.00 0.00; C -2.24 0.01 2.24; C 0.01 -2.24 2.24; C -2.24 -2.24 -0.01; C -2.24 2.26 -0.01; C 2.26 -2.24 -0.01; C 0.00 -2.25 -2.25; C -2.25 0.00 -2.25; C 2.25 2.25 0.00; C 0.00 2.25 -2.25; C 2.26 0.00 -2.25; C 0.02 2.25 2.25; C 2.25 0.02 2.25"}, "the highest saddle, in r²SCAN": {"on a hop in which": "an atom of C moves 3.15 Å", "that atom's nearest atoms' distances, Å": {"Nb": [2.02, 2.03, 2.13, 2.57], "Pd": [2.1], "C": [2.43]}, "guest's nearest atoms' distances, Å": {"C": [2.1], "Nb": [2.46, 2.47, 2.48, 2.49, 2.53, 2.54]}, "guest's Bader charge, e": -0.84, "guest's Bader volume, Å³": 15.8, "guest's moment, μB": 0.0, "relaxation volume, Å³": 17.3, "atoms around the guest (x y z from it, Å)": "C 1.46 -1.29 0.79; Nb -0.01 2.46 0.01; Nb -0.02 -0.01 -2.47; Nb -0.06 -0.08 2.47; Nb -2.49 0.00 -0.01; Nb -0.08 -2.53 -0.01; Nb 2.53 0.14 -0.14; C 0.01 2.20 2.24; C -0.01 2.23 -2.25; C -2.22 -0.03 2.26; C -2.26 2.23 0.01; C -2.25 -0.02 -2.24; C 0.00 -2.27 -2.22; C 2.27 0.00 -2.24; C 2.26 2.26 0.00; C -2.25 -2.27 0.00; C -0.09 -2.34 2.34"}, "path": {"about": "Energies here are r²SCAN's with the quicker settings, over form A, which is the lowest with the final ones. These hops can be repeated without end, and each round advances the guest by 1.58 Å along [1 1 0] on average.", "forms": {"A": {"energy, eV": 0.0, "form": "The guest is on a site of C, 0.01 Å from its centre. Empty site: C (5.5 Å from the guest)."}, "B": {"energy, eV": 0.54, "form": "The guest is on a site of C, 0.08 Å from its centre. Empty site: C (3.1 Å from the guest)."}}, "hops": [{"from": "B", "to": "B", "in which": "an atom of C moves 3.15 Å", "top, eV": 3.1}, {"from": "B", "to": "B", "in which": "the guest moves 3.0 Å", "top, eV": 2.49}]}, "notes_on_the_results": {"doubts": ["In PBEsol and RPBE, unlike r²SCAN, this ideal crystal would gain by forming vacancies or its elements at any chemical potentials, so they have no values at the limits. In PBEsol that may come only from a slight distortion of the perfect supercell."]}, "run_times": ["r²SCAN relaxation of the perfect supercell, in our DFT code (128 atoms): 99 s on 16 vCPUs (AMD EPYC).", "r²SCAN single points at the full cutoff, on the fine mesh with a search for lower electronic states, and on the coarse mesh, in our DFT code, 2 runs (127 to 128 atoms): 658 to 703 s each on 16 vCPUs (AMD EPYC).", "single points in PBEsol, RPBE, optB86b-vdW, in our DFT code, 2 runs (127 to 128 atoms): 95 to 96 s each on 8 vCPUs (AMD EPYC).", "relaxations of a reference crystal or molecule in each functional, in our DFT code, 8 runs (1 to 8 atoms): 4 to 12 s each on 8 vCPUs (AMD EPYC, Intel Xeon).", "a search for forms and paths with the learned potential PET-OMat-S 1.0, which only proposes structures (127 atoms): 1,021 s on 8 vCPUs (AMD EPYC).", "a stretch of the search for the lowest path, which is many r²SCAN relaxations and elastic bands, in our DFT code (127 atoms): 69 s on one H100.", "r²SCAN single points at the full cutoff, on the fine mesh with a search for lower electronic states, and on the coarse mesh, in our DFT code, 4 runs (127 to 128 atoms): 26 to 32 s each on one H100.", "single points in PBEsol, RPBE, optB86b-vdW, in our DFT code, 2 runs (127 to 128 atoms): 11 to 17 s each on one H100.", "a search for single sites' forms with the learned potential PET-OMat-S 1.0, which only proposes structures, 2 runs (127 to 128 atoms): 63 to 370 s each on 4 vCPUs (AMD EPYC).", "r²SCAN relaxations of one site, in our DFT code, 2 runs (127 to 128 atoms): 92 to 103 s each on 8 vCPUs (AMD EPYC, AMD EPYC 9755)."]}